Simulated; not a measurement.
{"formula": "AgCuScF6", "space_group": "C2/c", "property": "electronic permittivity and Born charges", "method": {"name": "HSE06 perturbation theory, with the ions held, on the structure from r²SCAN, in its magnetic order and averaged over that order's domains", "program": "dft", "known_error": "In our tests of HSE06 on 15 magnetic insulators, beside four in which it gave no value or didn't finish, the electronic permittivity was typically 6% from the measured one, and no crystal's mean error was much over 10%, except in two compounds of Eu, whose values were 20 and 51% too high."}, "notes": ["The indices and the reflectance, at normal incidence, hold well below the gap and above the vibrations, and the polarisability is by Clausius and Mossotti's relation. A single permittivity is a mean over directions, and the single index and the reflectance follow from the mean electronic permittivity. The principal indices are listed lowest first, and the birefringence is their spread.", "Tensors have x along a and y in the plane of a and b, and a Born tensor is that of the atom at its site's listed position, with a row for each direction of the field. An element's sites are numbered in the structure's order.", "The structure's stability wasn't tested in HSE06.", "The remaining notes are on the crystal's structure and ground state.", "r²SCAN can choose the wrong magnetic order, or give one to a crystal that really has none."], "caution": "Some of these results are doubtful; see the notes after them.", "structure": {"cell": {"a": 5.603, "b": 9.138, "c": 10.1, "beta": 91.35}, "sites": [["Ag", "4a", 0, 0, 0], ["Cu", "4e", 0, 0.3321, 0.25], ["Sc", "4e", 0, 0.6704, 0.25], ["F", "8f", 0.1294, 0.491, 0.3542], ["F", "8f", 0.1575, 0.1879, 0.8695], ["F", "8f", 0.1822, 0.1855, 0.3462]], "relaxed_in": "r²SCAN", "starting_structure": "a calculated one from the Alexandria database"}, "values": {"electronic_permittivity": 2.31, "refractive_index": 1.52, "principal_refractive_indices": [1.482, 1.531, 1.549], "birefringence": 0.067, "reflectance_below_the_gap": 0.043, "electronic_polarisability_Å3_per_formula_unit": 9.39, "electronic_permittivity_tensor": [[2.32, 0, 0.06], [0, 2.4, 0], [0.06, 0, 2.22]], "born_charges_e": [{"site": "Ag", "mean": 1.37, "tensor": [[1.27, 0.01, -0.01], [0.06, 1.39, -0.06], [-0.03, -0.12, 1.45]]}, {"site": "Cu", "mean": 2.08, "tensor": [[2.18, 0, 0.14], [0, 2.4, 0], [0.13, 0, 1.66]]}, {"site": "Sc", "mean": 3.5, "tensor": [[3.72, 0, 0.02], [0, 3.8, 0], [0.16, 0, 2.98]]}, {"site": "F1", "mean": -1.13, "tensor": [[-0.95, 0.07, -0.32], [0.04, -1.49, 0.05], [-0.34, 0.01, -0.96]]}, {"site": "F2", "mean": -1.19, "tensor": [[-1.16, 0.18, 0.01], [0.21, -1.27, 0.49], [-0.01, 0.5, -1.16]]}, {"site": "F3", "mean": -1.15, "tensor": [[-1.48, 0.22, 0.22], [0.18, -1.04, 0.29], [0.21, 0.27, -0.93]]}]}, "ground_state": {"method": "r²SCAN", "program": "dft", "energy_above_hull_meV_per_atom": 60, "magnetic_order": "antiferromagnetic", "kind_of_order_is_decided_in_this_method": false}, "notes_on_the_results": {"notes": ["Where the gap without exact exchange is narrow or closed, as it is here, HSE06's electronic permittivity can be far off.", "The remaining notes are on the crystal's structure and ground state.", "The crystal's relaxation began in space group P-31c with 18 atoms in the primitive cell, and didn't keep that symmetry.", "The magnetic order is undecided, since the lowest states are too close to rank with confidence.", "The gap depends on the order: in r²SCAN and on the same k-points, another state, with a net moment of 1.0 μB per formula unit, has a gap that is 0.08 eV narrower.", "Against the structure on which the magnetic orders were first compared, the lowest one's relaxation strains the crystal by up to 4.1% and shifts atoms by up to 0.18 Å.", "Without a U, the gap in r²SCAN of a compound with moments on an open d shell can be several times too narrow."]}, "run_times": {"this_property": ["HSE06 single point (18 atoms, 32 k-points, spin-polarised): 1.9 min on 16 vCPUs (Intel Xeon).", "HSE06 DFPT permittivity and Born charges with their ground state (18 atoms, 32 k-points, further k-points of its own for the field's response, spin-polarised): 11 min on 32 vCPUs (Intel Xeon).", "Together these used 6.4 vCPU-hours."]}}